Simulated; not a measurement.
{"formula": "Au5As", "space_group": "P4/mmm", "property": "Bader charges", "method": {"name": "r²SCAN, with Bader's analysis of the density", "program": "our DFT code", "known_error": "In our tests on over 100 crystals, our DFT code's and VASP's mean charges of an element differed by 0.01 e in the median, and by about 0.3 e at most, in perchlorates, where our DFT code's match a calculation with all the electrons."}, "notes": ["Sites are numbered by element in the order of the structure's list, and are given only where an element's atoms differ by 0.05 e or more.", "A Bader charge is not an oxidation state: in a salt it's usually smaller, and in an alloy it also counts how the atoms share the space.", "Our own script averages the atoms' charges, and gives any maximum of the density on a bond between two like atoms of a non-metal or metalloid to those atoms.", "Electrons between the atoms, as in an electride, count as an atom's unless the density has a maximum there.", "The values leave out spin–orbit coupling."], "structure": {"cell": {"a": 2.868, "c": 13.038}, "sites": [["Au", "1a", 0, 0, 0], ["Au", "2g", 0, 0, 0.3274], ["Au", "2h", 0.5, 0.5, 0.1627], ["As", "1d", 0.5, 0.5, 0.5]], "relaxed_in": "r²SCAN", "starting_structure": "a calculated one from the Alexandria database"}, "values": {"mean_charges_e": {"Au": -0.02, "As": 0.12}, "charges_of_unlike_sites_e": {"Au1": 0.0, "Au2": -0.06, "Au3": 0.0}, "mean_basin_volumes_Å3": {"Au": 17.9, "As": 17.9}}, "ground_state": {"method": "r²SCAN", "program": "our DFT code", "energy_above_hull_meV_per_atom": 136, "magnetic_order": "none"}, "run_times": {"this_property": ["Our DFT code, r²SCAN single point with Bader charges (6 atoms, 864 k-points): 17 s on 4 vCPUs (Intel Xeon)."]}}